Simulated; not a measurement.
{"fragment": "AlHCp", "formula": "AlC5H6", "abbreviations": {"Cp": "cyclopentadienyl, C5H5"}, "face": "NiAl(110)", "about": "Part of a network of reactions for the thermal atomic layer deposition of NiAl on itself. The slab was cut from the crystal at rev-vdW-DF2's lattice (a = 2.881 Å), and is 6.2 Å thick, with its lowest 50% of atoms held and Al and Ni outermost. In rev-vdW-DF2 it had the lowest surface energy of 8 endings of 5 low-index faces that aren't polar, each in its smallest cell, at chemical potentials midway between those of the film's equilibria with its two neighbouring solids. In rev-vdW-DF2's tests of this slab with Cl, CO and an adatom, a finer k-mesh than the energies' moved an energy of adsorption by up to 0.02 eV (1.2%), a wider cell (where the site was the same) by 0.01 eV (1.1%), and more held layers by 0.04 eV (2.9%), where the percentages are of those energies' mean size.", "method": "Plane-wave PAW DFT. rev-vdW-DF2 made the structures and vibrations, from starts that learned potentials proposed, and r²SCAN+rVV10, optB88-vdW and RPBE are single points on those structures. optB88-vdW is close kin to rev-vdW-DF2, so their agreement shows little, and RPBE has no dispersion, so it binds large fragments too weakly. A star marks what is adsorbed. Each fragment is alone in its cell on a clean face, where a film that grows is crowded and rough. Energies are electronic, with no zero-point energy unless they say so. The slab is Al32Ni32, with its lowest 32 atoms held, in a cell of 0.94 nm² by 22.5 Å, with a dipole correction. Its k-mesh is 2×2 shifted for structures and 3×3 for energies, which are extrapolated from a Gaussian smearing of 0.2 eV. Each energy had a search for lower electronic states. rev-vdW-DF2's also tested for a magnet, and the other methods have spin only where it found one. Free molecules and solids were relaxed in rev-vdW-DF2 too, in cells and meshes of their own, and each method has one cutoff for them and the slab. Atoms count as bonded within 1.22 times the sum of their covalent radii plus 0.1 Å, and hollows of different stacking aren't told apart. Wavenumbers are with the slab held still, so by the reduced mass the stretch of a bond to one of its atoms is too low, by up to about half where that atom is much the lighter.", "search": "The learned potential PET-MAD relaxed 112 starts, which were made by docking it at random sites. It then tried 96 changes to the lowest. Another learned potential relaxed 144 more starts. DFT relaxed 5 of the proposed structures.", "known_errors": ["Against 9 binding energies of H, O and small molecules on Ru, Rh and Ir, derived from measurements, the mean absolute error was 0.33 eV (29% of the mean size) in rev-vdW-DF2, 0.49 (43%) in r²SCAN+rVV10, 0.33 (29%) in optB88-vdW and 0.29 (25%) in RPBE. In rev-vdW-DF2, all of them were too strong. RPBE's error is mostly that of NH₃ and two alkanes, which it binds too weakly or not at all. In rev-vdW-DF2, 7 differences between them of over 0.2 eV (0.61 on average) were 25% off, and 100% had the right sign. So rev-vdW-DF2 missed our pass mark (0.2 eV and 25%, with differences under 50% off and 85% right in sign). Trends between faces are barely tested. No measured case had a halogen, a precursor or a large ligand, or was on Mo or a compound.", "In all 26 whole reactions that were checked against tabulated enthalpies (of metal halides, carbonyls and RuO₄), all four methods put the way from the gaseous precursor to the film too far uphill, by a mean 1.6 to 1.9 eV a molecule (47% to 57% of the mean size). Their spread doesn't show this error, and how it's shared among the steps is unknown.", "A random 75 early fragments were searched again, about three times as hard and from another seed. In rev-vdW-DF2 that found a state over 0.1 eV lower (3% of a mean formation energy) in 6 of them, by at most 0.8 eV. The larger ones among them had had about 50 to 65 starts on PET-MAD, where later ones have 112."], "first_starts_that_became_something_else_on_PET-MAD": {"Al(Cp)* + H*": 45}, "formation_energy_eV": {"reaction": "Al(solid) + 5 CH4(g) → AlH(Cp)* + 7 H2(g)", "rev-vdW-DF2": 4.68, "r²SCAN+rVV10": 5.2, "optB88-vdW": 4.57, "RPBE": 6.0, "range": "1.43 eV, 28% of their mean size (0.63 eV without RPBE)", "signs": "agree"}, "in_rev-vdW-DF2": {"bonded": "Al to 2 Al and 2 Ni; H to 1 Al", "bonds_to_the_slab_Å": {"Al1–Ni(s)": [2.45, 2.45], "Al1–Al(s)": [2.67, 2.95], "H12–Al(s)": [1.71]}, "own_bonds_Å": {"Al1–C2": 2.19, "Al1–C4": 2.4, "C2–C4": 1.43, "Al1–C6": 2.5, "C4–C6": 1.41, "Al1–C8": 2.36, "C6–C8": 1.42, "Al1–C10": 2.18, "C2–C10": 1.44, "C8–C10": 1.43, "Al1–H12": 1.84}, "bader_charge_e": 0.2, "bader_charges_e": {"Al1": 1.77, "C2": -0.28, "C4": -0.16, "C6": -0.14, "C8": -0.18, "C10": -0.28}, "work_function_eV": {"clean": 4.89, "with_it": 4.23}, "d_band_centre_of_the_bonded_atoms_when_clean_eV": -1.53, "largest_move_of_a_slab_atom_Å": 0.14, "wavenumbers_cm-1": "35 36 40 104 127 167 182 215 447 481 595 597 775 779 809 832 838 870 885 964 998 1001 1049 1053 1114 1244 1334 1341 1398 1416 1426 3122 3130 3138 3142 3152", "structure_Å": "Al1 0.00 0.00 1.84; C2 -0.47 -0.66 3.88; H3 -1.52 -0.84 4.10; C4 0.50 -1.64 3.52; H5 0.29 -2.70 3.35; C6 1.74 -1.00 3.34; H7 2.66 -1.47 3.00; C8 1.56 0.39 3.58; H9 2.31 1.17 3.48; C10 0.19 0.61 3.93; H11 -0.26 1.56 4.19; H12 -1.51 1.05 1.78; Al(s) -1.64 1.15 0.08; Al(s) 1.85 -1.32 -0.04; Ni(s) -0.64 -1.26 -0.16; Ni(s) 0.97 1.01 -0.16"}, "doubts": ["Some of these results are doubtful; see the notes after them."], "notes_on_the_results": {"doubts": ["In DFT 3 of its 5 starts didn't stay whole, and the lowest of those became Al(Cp)* + H*, so this minimum may be a high and short-lived one, whose energy is no guide to how strongly the face binds it."]}, "run_times": ["a search for a fragment's poses with the learned potential PET-MAD (76 atoms): 703 s on 16 vCPUs (AMD EPYC).", "relaxations with a learned potential, and not DFT (76 atoms): 16 s on one shared H100.", "rev-vdW-DF2 relaxation of a slab, 6 runs (64 to 76 atoms): 23 to 363 s each on 16 vCPUs (AMD EPYC).", "rev-vdW-DF2 single point on a slab, with a search for lower electronic states, 3 runs (64 to 76 atoms): 11 to 220 s each on 16 vCPUs (AMD EPYC).", "r²SCAN+rVV10 single point on a slab, with a search for lower electronic states, 2 runs (64 to 76 atoms): 71 to 178 s each on 16 vCPUs (AMD EPYC).", "optB88-vdW single point on a slab, with a search for lower electronic states, 2 runs (64 to 76 atoms): 18 to 42 s each on 16 vCPUs (AMD EPYC).", "RPBE single point on a slab, with a search for lower electronic states, 2 runs (64 to 76 atoms): 17 to 36 s each on 16 vCPUs (AMD EPYC).", "rev-vdW-DF2 force constants of an adsorbate by finite differences in the DFT code, 2 runs (76 atoms): 456 to 502 s each on 16 vCPUs (AMD EPYC)."]}